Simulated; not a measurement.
{"formula": "Rb2PbCl4F2", "space_group": "C2/m", "property": "relaxed structure and formation energy", "method": {"name": "r²SCAN+rVV10", "program": "dft"}, "notes": ["The values with spin–orbit coupling rest on a further run, with no atom moved. All the others leave it out. In our tests on four compounds of Pb, formation energies lay 0.12 eV per atom below measured enthalpies on average without the coupling, and 0.03 below with it.", "The hull is built from a list of measured and predicted phases of these elements, in the same method. Most of those were relaxed by a learned potential and then loosely by DFT, which in a few left the potential's cell as it was.", "Without spin–orbit coupling, which lowers free atoms of Tl, Pb, Bi and Po, the cohesive energy is too high.", "The formation energy is relative to bcc Rb, fcc Pb, Cl₂ molecules and F₂ molecules.", "Our list of phases has no other structure of this formula, so none was compared.", "The gap of a halide in r²SCAN+rVV10 is typically 25 to 35% too narrow, by our tests."], "values": {"formation_energy_eV_per_atom": -1.954, "energy_above_hull_meV_per_atom": 28, "cohesive_energy_eV_per_atom": 3.26, "band_gap_eV": 2.25, "gap_is_direct": true, "least_direct_gap_eV": 2.25, "density_g_per_cm3": 4.1, "volume_Å3_per_atom": 25.12, "magnetic_order": "none", "formation_energy_with_spin_orbit_eV_per_atom": -1.927, "band_gap_with_spin_orbit_eV": 2.28, "least_direct_gap_with_spin_orbit_eV": 2.28, "dimensions_of_bonding": 3, "is_polar": false, "nearest_neighbours_Å": {"Pb–F": 2.1, "Pb–Cl": 2.52, "Rb–F": 2.75}, "neighbours": {"Rb": "3 F (1 at 2.75 and 2 at 3.56 Å) and 8 Cl at 3.38 to 3.47 Å", "Pb": "2 F at 2.10 Å (180° apart) and 4 Cl at 2.52 Å [PbF₂Cl₄ octahedron]", "Cl": "1 Pb at 2.52 Å and 4 Rb at 3.38 to 3.47 Å", "F": "1 Pb at 2.10 Å and 3 Rb (1 at 2.75 and 2 at 3.56 Å)"}, "lowest_mixture_of_other_formulas": [{"formula": "Rb2PbCl6", "space_group": "Fm-3m", "share_of_atoms": 0.667, "formation_energy_eV_per_atom": -1.634, "structure_is_from": "the Materials Project"}, {"formula": "Rb2PbF6", "space_group": "P-3m1", "share_of_atoms": 0.333, "formation_energy_eV_per_atom": -2.679, "structure_is_by_analogy": true}], "energy_above_that_mixture_meV_per_atom": 28}, "structure": {"cell": {"a": 11.386, "b": 7.089, "c": 5.716, "beta": 101.47}, "sites": [["Rb", "4i", 0.3306, 0, 0.6791], ["Pb", "2a", 0, 0, 0], ["Cl", "8j", 0.0987, 0.2549, 0.7997], ["F", "4i", 0.1494, 0, 0.282]], "relaxed_in": "r²SCAN+rVV10", "before_relaxation": {"source": "a calculated one from the Alexandria database", "space_group": "C2/m", "cell": {"a": 11.859, "b": 7.29, "c": 6.197, "beta": 105.71}, "sites": [["Rb", "4i", 0.3178, 0, 0.6966], ["Pb", "2a", 0, 0, 0], ["Cl", "8j", 0.088, 0.2506, 0.8096], ["F", "4i", 0.1556, 0, 0.2763]]}}, "notes_on_the_results": {"notes": ["DFT reaches this structure both by itself and after a learned potential has taken the relaxation's first steps. No distortion of lower symmetry was looked for, except any that an order of spins or orbitals brings, so the crystal may be unstable against one.", "No moments survive from a start with parallel spins.", "The band gap is direct, at Γ."], "on_the_method": {"known_error": "On compounds with a large volume per atom in our tests, it missed measured formation enthalpies by 0.06 eV per atom and volumes by 1.7% on average. Its competing phases and elements may have used any of our builds. Put on one zero, their energies agreed within 0.13 meV per atom in nine of ten, but about one magnetic run in fifty ended in another state."}}, "run_times": {"relaxation_and_ground_state": ["The learned potential PET-MAD, first guess at the structure, which DFT may not use (9 atoms): 10 s on 4 vCPUs (AMD EPYC).", "r²SCAN+rVV10 single point, 3 runs (9 atoms): from 9 s (30 k-points) to 15 s (48 k-points, spin-polarised) on 4 vCPUs (Intel Xeon), summing to 39 s.", "r²SCAN+rVV10 single point (9 atoms, 192 k-points): 3 s on 16 vCPUs (AMD EPYC).", "r²SCAN+rVV10 relaxation (9 atoms, 48 k-points, 6 steps): 5 s on 16 vCPUs (AMD EPYC).", "r²SCAN+rVV10 relaxation, 2 runs (9 atoms, 30 k-points): 8 s (2 steps) and 20 s (5 steps) on 4 vCPUs (Intel Xeon).", "r²SCAN+rVV10 single point with band energies (9 atoms, 48 k-points, bands at 83 k-points): 5 s on 16 vCPUs (AMD EPYC).", "r²SCAN+rVV10 single point with band energies (9 atoms, 48 k-points, bands at 5 k-points): 12 s on 4 vCPUs (Intel Xeon).", "r²SCAN+rVV10+SOC single point with band energies (9 atoms, 30 k-points, bands at 9 k-points): 6 s on 16 vCPUs (AMD EPYC).", "Together these used 11 vCPU-minutes."]}}